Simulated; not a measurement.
{"formula": "Y2CrN3", "space_group": "Immm", "property": "magnetic ground state among collinear orders", "method": {"name": "r²SCAN", "program": "dft", "known_error": "On metals of V to Ni other than oxides and halides in our tests, it told rightly whether a magnet has a net moment or is an antiferromagnet in 82 of 96, made strong magnets' net moments 14% too large on average, and gave moments to 13 of 22 that have no magnetic order. Its competing phases and elements may have used any of our builds. Put on one zero, their energies agreed within 0.13 meV per atom in nine of ten, but about one magnetic run in fifty ended in another state."}, "notes": ["The moments are spins alone, and a site's is that within a sphere whose radius is about 0.4 of its atom's shortest bond.", "A label such as N1 counts that element's sites, in the structure's order.", "Plain r²SCAN's moments in the antiferromagnetic metals that we tested were about right where the measured ones are large, but 1 to 2 μB too high where those are about 2 μB or less. Plain r²SCAN also gives moments, small or large, to many metals that have no magnetic order."], "caution": "Some of these results are doubtful; see the notes after them.", "values": {"magnetic_order": "antiferromagnetic", "kind_of_order_is_decided_in_this_method": true, "net_moment_μB_per_formula_unit": 0.0, "site_moments_μB": {"Cr": [1.91, -1.91], "N1": [0.23, -0.23]}, "list_of_orders": [{"order": "the ground state's order (spins opposed in all of the Cr–Cr pairs at 3.35 Å, none at 3.66 Å, none at 6.71 Å and half at 6.75 Å)", "energy_meV_per_magnetic_atom": -181}, {"order": "spins opposed in none of the Cr–Cr pairs at 3.35 Å, none at 3.66 Å, none at 6.71 Å and all at 6.75 Å (1.5 μB on Cr)", "energy_meV_per_magnetic_atom": -0.2}, {"order": "parallel spins", "energy_meV_per_magnetic_atom": 0}, {"order": "spins opposed in all of the Cr–Cr pairs at 3.35 Å, all at 3.66 Å, none at 6.71 Å and half at 6.75 Å", "energy_meV_per_magnetic_atom": 35}]}, "structure": {"cell": {"a": 3.348, "b": 3.665, "c": 12.665}, "sites": [["Y", "4i", 0, 0, 0.3461], ["Cr", "2a", 0, 0, 0], ["N", "2d", 0.5, 0, 0.5], ["N", "4i", 0, 0, 0.1636]], "relaxed_in": "r²SCAN", "starting_structure": "a calculated one from the Materials Project"}, "ground_state": {"method": "r²SCAN", "program": "dft", "energy_above_hull_meV_per_atom": 136}, "notes_on_the_results": {"notes": ["By their coarse meshes of k-points, the list's energies can be several meV off.", "Spins are opposed in all of the Cr–Cr pairs at 3.35 Å and in none at 3.67 Å. The spins form alternating (101) layers, 3.2 Å apart. The pairs that N bridges at over 140° are Cr–N–Cr at 3.67 Å (180°), all parallel.", "This is the lowest state found from ten collinear starts. The list's distances and energies, per Cr, are from rougher runs with fewer k-points, on the structure relaxed from parallel spins. With the two compared states relaxed and with the full k-points, this state lies 199 meV per Cr below parallel spins. The list leaves out further states, from +93 up."]}}